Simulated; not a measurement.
{"formula": "BaGd2Cl8", "space_group": "C2/m", "property": "refractive index and optical absorption", "method": {"name": "r²SCAN+rVV10 by independent particles, moved to HSE06's gap, without excitons, local fields, phonons or spin–orbit coupling", "program": "dft", "known_error": "We have no test on magnets, and in our tests on 54 other crystals with direct gaps over 1.2 eV, it missed the refractive index measured below the gap by 3% on average."}, "notes": ["In a magnet one shift for all transitions is crude, and those within an ion's own shell, which colour many such crystals, are missing. r²SCAN+rVV10 misplaces the f levels of Gd, so the transitions from or to them are unreliable.", "The onsets rest on HSE06's gap, which is too narrow in such halides, and leave out excitons, which lower a real edge and so take back part of that error. In our tests on five, that gap lay from 1.5 eV under the measured edge of absorption to 0.3 above it.", "Coordinates of k are in the reciprocal axes of the conventional cell.", "The remaining notes are on the crystal's structure and ground state.", "The gap of a halide in r²SCAN+rVV10 is typically 25 to 35% too narrow, by our tests.", "r²SCAN+rVV10 can choose the wrong magnetic order, or give one to a crystal that really has none."], "caution": "The crystal's structure or ground state is in some doubt; see the notes after the results.", "values": {"refractive_index_at_long_wavelengths": 1.86, "electronic_permittivity": 3.45, "refractive_index_at_589_nm": 1.88, "refractive_index_at_589_nm_by_polarisation": {"at 40° from c": 1.86, "at 28° from a": 1.89, "along b": 1.9}, "birefringence_at_long_wavelengths": 0.043, "birefringence_at_589_nm": 0.045, "abbe_number": 45, "onset_of_direct_absorption_at_1_per_μm_eV": 5.23, "onset_above_band_gap_eV": 0.11, "onset_of_direct_absorption_at_10_per_μm_eV": 6.83, "direct_absorption_at_589_nm_per_μm": 0, "efficiency_of_an_ideal_solar_cell_0.5_μm_thick_by_direct_absorption_percent": 0.0}, "structure": {"cell": {"a": 8.471, "b": 12.446, "c": 5.302, "beta": 102.83}, "sites": [["Ba", "2a", 0, 0, 0], ["Gd", "4h", 0, 0.3202, 0.5], ["Cl", "4g", 0, 0.2514, 0], ["Cl", "4i", 0.3874, 0, 0.2016], ["Cl", "8j", 0.1916, 0.1327, 0.578]], "relaxed_in": "r²SCAN+rVV10", "starting_structure": "a calculated one from the Alexandria database"}, "ground_state": {"method": "r²SCAN+rVV10", "program": "dft", "energy_above_hull_meV_per_atom": 21, "magnetic_order": "ferromagnetic", "kind_of_order_is_decided_in_this_method": false}, "notes_on_the_results": {"notes": ["Every transition is moved up by 1.75 eV, which makes the least direct gap 5.16 eV, as in HSE06. The band gap in HSE06 is 5.13 eV, and without phonons nothing is absorbed between the two.", "The transition across r²SCAN+rVV10's least direct gap, at the zone-boundary point k = (0, 1, 0.5), is weak: its Kane energy 2|p|²/m is 0.03 eV, as a mean over polarisations. That is summed over the 6 transitions within about 0.03 eV of the lowest. The first transition at that point whose mean Kane energy is 1 eV or more lies 2.40 eV higher.", "The polarisations' onsets lie close together: their spread, from where one reaches 1 per μm to where all do, is 0.02 eV.", "Up to 12 eV, the mean ε₂, smoothed by 0.1 eV, has a peak of 6.1 at 9.5 eV.", "The remaining notes are on the crystal's structure and ground state.", "The magnetic order is undecided, since the lowest states are too close to rank with confidence."]}, "run_times": {"this_property": ["HSE06 single point with band energies (11 atoms, 24 k-points, bands at 7 k-points, spin-polarised): 31 s on 16 vCPUs (Intel Xeon).", "r²SCAN+rVV10 single point with independent-particle optics (11 atoms, 162 k-points, 138 bands, k·p interpolation between the k-points, spin-polarised): 61 s on 16 vCPUs (Intel Xeon).", "r²SCAN+rVV10 single point with independent-particle optics (11 atoms, 162 k-points, 1 k-point for the optics, 52 empty bands, spin-polarised): 81 s on 16 vCPUs (Intel Xeon).", "Together these used 46 vCPU-minutes."]}}